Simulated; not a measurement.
{"formula": "CsH2PO3", "space_group": "P2_1/c", "property": "lattice thermal conductivity", "of": {"temperature_K": 600}, "method": {"name": "the phonons' Boltzmann equation with three-phonon, four-phonon and isotope scattering, and wave-like tunnelling between branches, on forces from r²SCAN", "program": "The DFT code, phono3py 4.13 and FourPhonon 1.3, with our own scripts for the force constants", "known_error": "In our tests near 300 K, some in PBEsol, crystals that were too anharmonic for this method or had imaginary modes came out at 0.3 to 4 times the measured value."}, "notes": ["An element's sites are numbered in the order in which the structure lists them.", "Wavevectors q are in the reciprocal axes of the conventional cell.", "The remaining notes are on the crystal's structure and ground state.", "The gap in r²SCAN is typically 20 to 30% too narrow, by our tests."], "caution": "Some of these results are doubtful; see the notes after them.", "structure": {"cell": {"a": 7.912, "b": 8.973, "c": 13.203, "beta": 104.82}, "sites": [["Cs", "4e", 0.0594, 0.0176, 0.2307], ["Cs", "4e", 0.401, 0.2468, 0.4878], ["H", "4e", 0.1918, 0.5938, 0.0219], ["H", "4e", 0.2305, 0.148, 0.6839], ["H", "4e", 0.2659, 0.6033, 0.5562], ["H", "4e", 0.3703, 0.6272, 0.2473], ["P", "4e", 0.0718, 0.7131, 0.0067], ["P", "4e", 0.4659, 0.0065, 0.7515], ["O", "4e", 0.0048, 0.7297, 0.1023], ["O", "4e", 0.0587, 0.1905, 0.5973], ["O", "4e", 0.1874, 0.6469, 0.491], ["O", "4e", 0.323, 0.1325, 0.7506], ["O", "4e", 0.4078, 0.5143, 0.6416], ["O", "4e", 0.4623, 0.5148, 0.8428]], "relaxed_in": "r²SCAN", "starting_structure": "a measured one from the Crystallography Open Database"}, "values": {"conductivity_W_per_m_K": null}, "ground_state": {"method": "r²SCAN", "program": "dft", "energy_above_hull_meV_per_atom": 8, "magnetic_order": "none"}, "notes_on_the_results": {"notes": ["The conductivity isn't settled, since at 600 K the calculated widths of its phonons are on average 61.8% of their frequencies, counting none as over 100%, and we trust this perturbation theory only up to 8%. Without four-phonon scattering, whose calculated rates are unsure once they are so high, the mean width would be 10.4%. The fitted force constants give no imaginary phonon.", "The solution itself came to 1.77 W/(m K), as a mean over directions. That and the figures below may be far off, and count as no values. In our tests, crystals that were too anharmonic mostly came out at 0.4 to 0.9 times their measured conductivities, but CuI at 4 times. The force constants were fitted to the forces in 70 randomly displaced supercells, with Born charges found by perturbation theory with r²SCAN.", "By direction, the solution came to 1.64 W/(m K) along a, 1.58 along b and 1.90 along c, and its principal values are 1.49, 1.58 and 2.23. The lowest lies 27° from a.", "The heat capacity is 1.96 MJ/(m³ K). In displacements as large as classical thermal motion's, the cubic forces are 24% of the harmonic ones. The strongest bonds set that figure, which says little of a loosely held atom. Over all the modes, most of which carry little heat, the phonons' widths are on average 61.8% of their frequencies, and would be 10.4% without four-phonon scattering. Four-phonon collisions make 67% of the scattering of those that carry the heat.", "Half of the heat is carried by phonons below 25 cm⁻¹, and nine tenths below 232, in a spectrum that reaches 3067 and whose widest gap runs from 1270 to 2390. Half is carried by free paths of over 0.88 nm, in modes that hold 0.60% of the heat capacity. Half is carried by phonons that are faster than 1.3 km/s, and half by those that live longer than 0.68 ps. These medians follow whichever modes still carry the heat, so more scattering can raise them.", "By frequency, in steps of 100 cm⁻¹ from zero, the shares of the heat are 85, 1, 4, 0, 2 and 3%, with 5% above 600. By branch, counted from the lowest at each wavevector, the first 6 carry 30, 21, 15, 5, 3 and 1%, and the other 162 together 26%.", "These are the 8 modes with the largest shares of the heat on this mesh of 75 wavevectors, each with its number of equivalent wavevectors, its frequency, speed and lifetime, and their joint share: branch 2 at q = (0, 1/5, 0), ×2, 13 cm⁻¹, 1.7 km/s, 3.2 ps, 6.1%; branch 1 at q = (0, 1/5, 0), ×2, 8 cm⁻¹, 1.1 km/s, 6.8 ps, 5.4%; branch 3 at q = (1/5, 0, 0), ×2, 26 cm⁻¹, 2.3 km/s, 1.1 ps, 4.6%; branch 1 at q = (0, 0, 1/3), ×2, 15 cm⁻¹, 1.6 km/s, 2.0 ps, 3.9%; branch 3 at q = (1/5, 1/5, 0), ×4, 29 cm⁻¹, 1.8 km/s, 0.94 ps, 3.9%; branch 1 at q = (1/5, 1/5, 0), ×4, 16 cm⁻¹, 1.6 km/s, 1.2 ps, 3.5%; branch 2 at q = (0, 1/5, 1/3), ×4, 17 cm⁻¹, 1.4 km/s, 1.3 ps, 3.1%; branch 3 at q = (0, 1/5, 0), ×2, 18 cm⁻¹, 2.2 km/s, 1.1 ps, 3.1%. The modes nearest Γ also stand for the longer waves that the mesh misses, so their shares, and those of the lowest frequencies, depend on the mesh. The four-phonon rates are sampled at random, so the lifetime and share of a mode that is scattered mostly that way can be far off.", "It would be 7% higher without four-phonon scattering, the same with one isotope of each element, and the same by relaxation times, which treat every collision as resisting the flow. Tunnelling between modes gives 98% of it, or 1.7 W/(m K), which is left out of the shares of the heat above. In grains of 100 nm, whose walls scatter every phonon, it is 1.77 W/(m K), or 100% as much. That includes 1.7 W/(m K) of tunnelling, which was calculated again with the walls' scattering added to the modes' widths. Of the heat in those grains, tunnelling aside, half is carried below 26 cm⁻¹ and nine tenths below 233, and the lowest three branches carry 64%. With tunnelling, the conductivity within such a grain is 1.64 W/(m K) along a, 1.58 along b and 1.90 along c. Tunnelling isn't calculated again for the mean values without four-phonon scattering and with one isotope of each element, but is held at 1.7 W/(m K).", "By the fitted force constants, the lowest optical mode at Γ is 32 cm⁻¹, with 71% of its kinetic energy on Cs (43% on Cs2 and 28% on Cs1), 17% on O and 11% on P; and the lowest mode of the waves that double the cell, at q = (0, 1/2, 0), is 20 cm⁻¹, moving the atoms mostly along a, with 66% of its kinetic energy on Cs (34% on Cs2 and 32% on Cs1), 20% on O and 13% on P. Under 40 cm⁻¹ the fit can be off by tens of cm⁻¹, and can hide a weak instability. A mode can be low because its atoms are heavy, so these shares needn't show which atom is held most loosely.", "At 600 K its phonons are strongly damped. Heat then also shifts their frequencies, which is left out, and can change the value by a third or more. The widths and the four-phonon share may be too high, and the conductivity too low, since the crystal has stiff bonds, with phonons up to 3067 cm⁻¹, and where such bonds swing, as in a molecular ion, this method can overstate four-phonon scattering. Hydrogen's zero-point motion is large, and its effect on the force constants is left out. In our test, r²SCAN gave LiH 1.5 times its measured conductivity, and NaH 3 times a pressed pellet's.", "A separate calculation of its harmonic spectrum, by frozen waves, found no imaginary mode at its own wavevectors."]}, "run_times": {"this_property": ["Drawing of randomly displaced supercells: 12 s on 4 vCPUs (AMD EPYC).", "r²SCAN single point, 74 runs: from 8 s (168 atoms, 1 k-point) to 65 s (280 atoms, 2 k-points) on 16 vCPUs, summing to 37 min.", "r²SCAN DFPT permittivity and Born charges with their ground state (56 atoms, 12 k-points, further k-points of its own for the field's response): 31 s on 16 vCPUs (AMD EPYC).", "phono3py and FourPhonon, phonon Boltzmann transport with three-phonon scattering and randomly sampled four-phonon processes, after a fit of force constants to given forces (56 atoms, 75 three-phonon q-points): 28 min on 32 vCPUs (AMD EPYC).", "Together these used 25 vCPU-hours."]}}